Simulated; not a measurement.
{"formula": "La2RhPd3In2", "space_group": "P3m1", "property": "relaxed structure and formation energy", "method": {"name": "r²SCAN", "program": "dft", "known_error": "On alloys and other crystals with few anions or none in our tests, it missed measured formation enthalpies by 0.05 eV per atom and volumes by 1.5% on average. Its competing phases and elements may have used any of our builds. Put on one zero, their energies agreed within 0.13 meV per atom in nine of ten, but about one magnetic run in fifty ended in another state."}, "notes": ["A learned potential took the relaxation's first steps, and DFT finished it. No distortion of lower symmetry was looked for, except any that an order of spins or orbitals brings, so the crystal may be unstable against one.", "The hull is built from a list of measured and predicted phases of these elements, in the same method. Most of those were relaxed by a learned potential and then loosely by DFT, which in a few left the potential's cell as it was.", "In our tests the cohesive energies of 22 transition metals missed by 0.4 eV per atom on average, and a compound carries its elements' errors in proportion.", "The states at the Fermi level are averaged over about 0.1 eV.", "A label such as La1 counts that element's sites, in the structure's order.", "Our list of phases has no other structure of this formula, so none was compared."], "structure": {"cell": {"a": 4.629, "c": 9.415}, "sites": [["La", "1a", 0, 0, 0], ["La", "1b", "1/3", "2/3", 0.4885], ["Rh", "1a", 0, 0, 0.3167], ["Pd", "1a", 0, 0, 0.672], ["Pd", "1b", "1/3", "2/3", 0.1648], ["Pd", "1b", "1/3", "2/3", 0.8218], ["In", "1c", "2/3", "1/3", 0.2531], ["In", "1c", "2/3", "1/3", 0.7461]], "relaxed_in": "r²SCAN", "before_relaxation": {"source": "a calculated one from the Open Quantum Materials Database", "space_group": "P3m1", "cell": {"a": 4.663, "c": 9.365}, "sites": [["La", "1a", 0, 0, 0], ["La", "1b", "1/3", "2/3", 0.4889], ["Rh", "1a", 0, 0, 0.3204], ["Pd", "1a", 0, 0, 0.6674], ["Pd", "1b", "1/3", "2/3", 0.1618], ["Pd", "1b", "1/3", "2/3", 0.8248], ["In", "1c", "2/3", "1/3", 0.2536], ["In", "1c", "2/3", "1/3", 0.7457]]}}, "values": {"formation_energy_eV_per_atom": -0.81, "energy_above_hull_meV_per_atom": 12, "cohesive_energy_eV_per_atom": 4.61, "band_gap_eV": 0.0, "states_at_fermi_level_per_eV_per_atom": 0.49, "unenhanced_sommerfeld_coefficient_mJ_per_K2_per_mol_of_atoms": 1.15, "density_g_per_cm3": 8.83, "volume_Å3_per_atom": 21.84, "magnetic_order": "none", "dimensions_of_bonding": 3, "is_polar": true, "nearest_neighbours_Å": {"Rh–In": 2.74, "Pd–In": 2.76, "La–Rh": 2.98, "La–Pd": 3.05}, "neighbours": {"La1": "1 Rh at 2.98 Å, 7 Pd (4 at 3.09 and 3 at 3.16 Å) and 6 In (3 at 3.58 and 3 at 3.59 Å)", "La2": "5 Pd (1 at 3.05, 1 at 3.14 and 3 at 3.18 Å), 3 Rh at 3.12 Å and 6 In (3 at 3.47 and 3 at 3.61 Å)", "Rh": "3 In at 2.74 Å, 4 La (1 at 2.98 and 3 at 3.12 Å) and 4 Pd (3 at 3.03 and 1 at 3.35 Å)", "Pd1": "3 In at 2.76 Å, 3 Pd at 3.02 Å, 4 La (1 at 3.09 and 3 at 3.18 Å) and 1 Rh at 3.35 Å", "Pd2": "3 In at 2.80 Å, 3 Rh at 3.03 Å, 4 La (1 at 3.05 and 3 at 3.09 Å) and 1 Pd at 3.23 Å", "Pd3": "3 In at 2.77 Å, 4 Pd (3 at 3.02 and 1 at 3.23 Å) and 4 La (1 at 3.14 and 3 at 3.16 Å)", "In1": "3 Rh at 2.74 Å, 3 Pd at 2.80 Å and 6 La (3 at 3.47 and 3 at 3.58 Å)", "In2": "6 Pd (3 at 2.76 and 3 at 2.77 Å) and 6 La (3 at 3.59 and 3 at 3.61 Å) [distorted icosahedron]"}, "lowest_mixture_of_other_formulas": [{"formula": "LaPd2In", "space_group": "P6_3/mmc", "share_of_atoms": 0.562, "formation_energy_eV_per_atom": -0.85, "structure_is_from": "the Materials Project"}, {"formula": "La2Rh4In3", "space_group": "Cmce", "share_of_atoms": 0.211, "formation_energy_eV_per_atom": -0.739, "structure_is_from": "OQMD"}, {"formula": "La4Pd12In", "space_group": "Im-3m", "share_of_atoms": 0.133, "formation_energy_eV_per_atom": -0.834, "structure_is_from": "Alexandria"}, {"formula": "LaRhIn", "space_group": "Pnma", "share_of_atoms": 0.094, "formation_energy_eV_per_atom": -0.824, "structure_is_by_analogy": true}], "energy_above_that_mixture_meV_per_atom": 12}, "notes_on_the_results": {"notes": ["The formation energy is relative to double hcp La, fcc Rh, fcc Pd (ferromagnetic in r²SCAN, unlike the real metal; the moments lower that metal by about 10 meV per Pd atom) and tetragonal In.", "No lower state came from starting with parallel spins."]}, "run_times": {"relaxation_and_ground_state": ["The learned potential PET-MAD, first guess at the structure, which DFT may not use (8 atoms): 15 s on 4 vCPUs (AMD EPYC).", "r²SCAN single point, 5 runs (8 atoms): from 12 s (243 k-points, light settings) to 26 s (576 k-points) on 4 vCPUs (AMD EPYC), summing to 97 s.", "r²SCAN relaxation (8 atoms, 243 k-points, 5 steps): 14 s on 16 vCPUs (AMD EPYC).", "r²SCAN single point with band energies (8 atoms, 375 k-points, bands at 153 k-points): 13 s on 16 vCPUs (AMD EPYC).", "Together these used 15 vCPU-minutes."]}}